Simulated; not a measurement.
{"formula": "Ba4Ir6O19", "space_group": "I23", "property": "pair of antisites", "of": {"defect": "Ba and Ir on each other's sites", "ends_as": "another defect, in which an exchanged atom lies far from the site that it was given", "charge": 0}, "method": {"name": "r²SCAN supercell, relaxed in a fixed cell", "program": "dft", "known_error": "It wasn't checked against measurement; in our tests larger cells changed it by up to 0.52 eV, and may change it by more where the two atoms aren't neighbours or leave their sites."}, "notes": ["Two nearby atoms of unlike elements, from among Ba and Ir, were exchanged in an antiferromagnetic supercell of 58 atoms that repeats every 8.2 Å, and all atoms were relaxed in the fixed cell.", "The values leave out spin–orbit coupling.", "The remaining notes are on the crystal's structure and ground state.", "Without a U, r²SCAN can turn an insulating oxide or halide with moments into a metal.", "The magnetic orders were compared without spin–orbit coupling, which is strong on Ir, and can change which is lowest.", "r²SCAN can give a metal moments that are too large, or that the real one lacks, and can choose the wrong order."], "caution": "The crystal's structure or ground state is in some doubt; see the notes after the results.", "structure": {"cell": {"a": 9.435}, "sites": [["Ba", "8c", 0.1544, 0.1544, 0.1544], ["Ir", "12e", 0.1597, 0.5, 0], ["O", "2a", 0, 0, 0], ["O", "12d", 0.3634, 0, 0], ["O", "24f", 0.0093, 0.2962, 0.6533]], "relaxed_in": "r²SCAN", "starting_structure": "a guess, made by putting other elements into another crystal's structure, and relaxing or resizing it with learned potentials"}, "values": {"energy_to_exchange_two_nearby_atoms_eV": 5.56}, "ground_state": {"method": "r²SCAN", "program": "dft", "energy_above_hull_meV_per_atom": 0, "magnetic_order": "antiferromagnetic"}, "notes_on_the_results": {"notes": ["The cheapest pair is Ba–Ir (3.98 Å), whose exchange takes 5.56 eV.", "The exchanged Ir ends 1.1 Å from the site that it was given, so the energy is that of what the swap turns into, and not of a plain pair of antisites. The distances that shorten by 0.4 Å or more, to under 3.6 Å, are 1 Ir–O from 2.73 to 1.87 Å, 1 Ir–O from 2.52 to 1.88 Å, 1 Ir–O from 2.85 to 1.91 Å, 1 Ir–O from 2.73 to 2.01 Å, 1 Ba–O from 3.46 to 2.78 Å, 1 Ir–O from 2.85 to 2.10 Å and 13 more, which may include new bonds. In all, 1 Ir and 3 O move by 0.7 to 1.5 Å.", "The exchanged atoms' moments: Ir −0.1 μB, against −0.4 on its own site. Each is counted in a sphere whose size follows the atom's shortest bond, so part of a change can come from that. It has a net moment of 0.70 μB.", "A learned potential (PET-OMat) gave DFT its first guesses, and found no other low minimum by pushing the atoms around this pair, leaving aside any in which it goes back. Also relaxed: another Ba–Ir (3.98 Å), 0.09 eV higher; Ba–Ir (3.57 Å), 0.30 eV higher; a third Ba–Ir (3.98 Å), 0.50 eV higher; a fourth Ba–Ir (3.98 Å), 0.52 eV higher. Part of that comparison is only on the relaxation's coarser k-points. Further pairs were relaxed only with that potential, which puts a third Ba–Ir (3.57 Å), a further Ba–Ir (3.98 Å), a fourth Ba–Ir (3.57 Å) and 2 more higher, though it can misrank them, but can't rule out a further Ba–Ir (3.98 Å) and another Ba–Ir (3.57 Å).", "The remaining notes are on the crystal's structure and ground state.", "Spin–orbit coupling takes the ground state's density of states at the Fermi level from 0.28 to 0.46 per eV per atom.", "By the formula's charges, its Ir has four 5d electrons, and in an octahedron spin–orbit coupling usually leaves such an ion with no moment (J = 0). So the real crystal may well have no moments on Ir, and no order of them. In our tests K₂OsBr₆ and Ba₂YIrO₆ kept their moments even with the coupling, though both are really non-magnetic (Warzanowski et al., doi:10.1103/PhysRevB.108.125120, 2023; and Hammerath et al., arXiv:1707.06027, 2017).", "Spin–orbit coupling takes the ground state's largest spin moment from 0.44 to 0.22 μB."]}, "run_times": {"this_property": ["The learned potential PET-OMat, relaxations of a supercell with an antisite pair (58 atoms, 12 defect positions): 1.7 min on 16 vCPUs (AMD EPYC).", "r²SCAN relaxation in a fixed cell, 6 runs (58 atoms, 18 k-points, spin-polarised): from 78 s to 4.7 min (both of those: 7 steps) on 16 vCPUs, summing to 16 min.", "r²SCAN single point, 12 runs (58 atoms, spin-polarised): from 42 s (18 k-points) to 10 min (180 k-points) on 16 vCPUs, summing to 33 min.", "Together these used 14 vCPU-hours.", "Its runs, timed or not, include those on the perfect crystal."]}}